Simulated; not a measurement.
{"formula": "GaF2", "space_group": "C2/c", "property": "Seebeck coefficient against doping and temperature", "of": {"carriers": "electrons"}, "method": {"name": "Boltzmann equation at a constant relaxation time, on HSE06's bands with spin–orbit coupling, as our own script fitted them to its levels and r²SCAN's", "program": "The DFT code and BoltzTraP2 26.3.1", "known_error": "In our only tests with gaps over 1 eV in r²SCAN, on three oxides and TiCoSb, whose gaps reach 2.2 eV, it fell short of all 14 measured coefficients, typically by a third."}, "notes": ["BoltzTraP2 interpolated the bands from 202 k-points that symmetry leaves distinct, and misses further points near the edges by about 1 meV.", "Each mass is that of one parabolic band with as many electrons and the same conductivity or Seebeck coefficient.", "The values without an axis are for grains of all orientations side by side. In so low a symmetry the axes are the conductivity's principal ones, which are found anew at each doping and temperature.", "While one sign of carrier conducts, the coefficient depends on how the relaxation time changes with energy, and not on its length. The second set of values has scattering in proportion to the density of states, which in doped crystals missed measurements by more, nearly always falling short, and sometimes had the wrong sign.", "The highest power factor is sought among the dopings of 10¹⁷ to 10²¹ per cm³ that give the coefficient the carriers' own sign, and leave the Fermi level within 0.5 eV of the gap.", "Doping only moves the Fermi level in the static crystal's bands, which is crude at 10²¹ per cm³. Phonon drag and polarons are left out, and whether the crystal can be so doped or so heated isn't calculated.", "The remaining notes are on the crystal's structure and ground state.", "The gap of a halide in r²SCAN is typically 25 to 35% too narrow, by our tests."], "caution": "Some of these results are doubtful; see the notes after them.", "structure": {"cell": {"a": 12.691, "b": 4.897, "c": 5.381, "beta": 106.69}, "sites": [["Ga", "4c", 0.25, 0.25, 0], ["Ga", "4e", 0, 0.2469, 0.25], ["F", "8f", 0.1085, 0.1079, 0.9306], ["F", "8f", 0.2063, 0.4526, 0.681]], "relaxed_in": "r²SCAN", "starting_structure": "a calculated one from the Alexandria database"}, "values": {"net_doping_per_cm3": [1e+18, 1e+19, 1e+20, 1e+21], "seebeck_coefficient_microvolt_per_K": {"300 K": [-419, -227, -76, null], "600 K": [-509, -313, -135, null], "900 K": [-562, -365, -179, null]}, "seebeck_coefficient_with_scattering_by_density_of_states_microvolt_per_K": {"300 K": [-370, -184, -51, null], "600 K": [-461, -266, -97, null], "900 K": [-512, -316, -134, null]}, "seebeck_coefficient_by_axis_microvolt_per_K": {"best conducting": {"300 K": [-418, -226, -75, null], "600 K": [-508, -312, -134, null], "900 K": [-561, -364, -179, null]}, "second": {"300 K": [-419, -227, -76, null], "600 K": [-509, -313, -136, null], "900 K": [-561, -367, -181, null]}, "third": {"300 K": [-420, -228, -76, null], "600 K": [-510, -314, -134, null], "900 K": [-564, -364, -177, null]}}, "conductivity_over_relaxation_time_1e18_per_ohm_m_s": {"300 K": [0.05, 0.49, 4.8, null], "600 K": [0.049, 0.48, 4.7, null], "900 K": [0.047, 0.47, 4.6, null]}, "conductivity_over_relaxation_time_by_axis_1e18_per_ohm_m_s": {"best conducting": {"300 K": [0.052, 0.52, 5.0, null], "600 K": [0.05, 0.5, 4.9, null], "900 K": [0.049, 0.49, 4.8, null]}, "second": {"300 K": [0.049, 0.48, 4.7, null], "600 K": [0.048, 0.48, 4.7, null], "900 K": [0.046, 0.46, 4.6, null]}, "third": {"300 K": [0.048, 0.48, 4.7, null], "600 K": [0.047, 0.47, 4.7, null], "900 K": [0.046, 0.46, 4.5, null]}}, "fermi_level_above_the_conduction_band_bottom_eV": {"300 K": [-0.06, 0.01, 0.13, null], "600 K": [-0.18, -0.05, 0.12, null], "900 K": [-0.31, -0.13, 0.09, null]}, "conductivity_mass_in_electron_masses": {"300 K": [0.57, 0.57, 0.58, null], "600 K": [0.58, 0.58, 0.6, null], "900 K": [0.6, 0.6, 0.61, null]}, "seebeck_mass_in_electron_masses": {"300 K": [0.56, 0.56, 0.56, null], "600 K": [0.56, 0.56, 0.57, null], "900 K": [0.57, 0.57, 0.57, null]}, "highest_power_factor_over_relaxation_time_1e10_W_per_m_K2_s": {"300 K": 3.1, "600 K": 8.6, "900 K": 16}, "doping_at_that_power_factor_per_cm3": {"300 K": 4e+19, "600 K": 1e+20, "900 K": 2e+20}, "seebeck_coefficient_at_that_power_factor_microvolt_per_K": {"300 K": -129, "600 K": -135, "900 K": -132}, "gap_of_these_bands_eV": 3.67}, "ground_state": {"method": "r²SCAN", "program": "dft", "energy_above_hull_meV_per_atom": 96, "magnetic_order": "none"}, "notes_on_the_results": {"notes": ["The bands are r²SCAN's, corrected by a fit to HSE06's own levels at 42 k-points. Near the edges the fit misses a point that is left out of it by about 1 meV, on average.", "The bands have a gap of 3.67 eV, against a gap of 3.04 eV in r²SCAN with spin–orbit coupling.", "Within 0.3 eV of their bottom, the conduction bands have minima at the zone-boundary point k = (1, 0, 0) (one valley). Here k is in the reciprocal axes of the conventional cell. Valleys with a barrier of under 15 meV between them count as one.", "A null Seebeck coefficient at one doping is where the Fermi level would lie over 0.5 eV beyond the gap, which wasn't calculated."]}, "run_times": {"this_property": ["r²SCAN+SOC single point with band energies, 5 runs (12 atoms, 60 k-points): from 4 s (bands at 12 k-points) to 39 s (bands at 123 k-points) on 16 vCPUs, summing to 85 s.", "Gaussian-process model of a hybrid's correction to the bands, 3 runs: 1 s each on 4 vCPUs (Intel Xeon), summing to 3 s.", "HSE06+SOC single point with band energies, 2 runs (12 atoms, 30 k-points, light settings): 79 s (bands at 12 k-points) and 96 s (bands at 18 k-points) on 16 vCPUs (Intel Xeon).", "BoltzTraP2, band interpolation and Boltzmann transport (12 atoms, 4 bands, 202 irreducible k-points): 4 s on 4 vCPUs (Intel Xeon).", "BoltzTraP2, band interpolation and search for valleys (12 atoms, 4 bands, 202 irreducible k-points): 3 s on 4 vCPUs (Intel Xeon).", "Together these used 70 vCPU-minutes."]}}